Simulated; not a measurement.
{"material": "amorphous Tm₀.₈Y₀.₂O₁.₅ on GaN", "family": "amorphous insulators on GaN and silicon carbide", "design": {"channel": "GaN", "host": "Tm", "guest": "Y", "share": 0.2, "nitrogen": 0}, "what": "one cell of amorphous Tm₀.₈Y₀.₂O₁.₅", "formula": "Tm32Y8O60", "method": "Quenched from the melt with the learned potential PET-MAD, which also gave the vibrations, and relaxed with its cell in r²SCAN (our DFT code). The gap with vibrations is from one snapshot, so its difference from the gap at rest is noisy. A gap is at Γ. It passes over one filled level for every 20 anions, and up to as many empty ones that are spread over fewer than ten atoms. The optical permittivity is from r²SCAN in VASP.", "check_against_measurements": {"summary": "Barriers for holes were compared with 18 photoemission values from three groups, mostly of simple oxides on GaN. A change of insulator within one group's values was 0.63 eV off, against 1.03 eV for predicting no change, but among the metal oxides alone it was hardly better than predicting no change. Barriers for electrons failed the same check (1.6 eV off, no better than no change), and oxynitrides, the interface's own dipole and the other properties are unchecked.", "properties": {"barrier for holes": {"bar": "missed, with an error in a change of 0.63 eV, where 0.5 was allowed and predicting no change gives 1.03", "least_change_taken_as_resolved": "0.65 eV"}}, "failed": {"barrier for electrons": "an error in a change of 1.63 eV, against a bar of 0.50 and 1.60 for predicting no change"}}, "known_limit": "Against 12 measured cases on GaN and SiC, ten of this method's conduction edges were within about 0.8 eV, as often high as low. MgO's was about 3 eV too low, and that of an oxide of Al and Ti 1.5 eV too high. So a change in the barrier for electrons between insulators was no better than predicting none. Where our DFT code holds a lanthanide's 4f shell in the core, it uses pslibrary's PAW files with an added f projector. That projector was set by agreement with VASP, so a repeat in VASP isn't wholly independent.", "caveats": ["The learned potential treated Tm as Lu. DFT has Tm with its 4f shell in the core, so the edges leave out any 4f levels.", "By our own rule, a cell is partly crystallised if its cations' strongest Bragg peak is over half a perfect crystal's. Glassy ones have 0.15 to 0.4 of it, and some lie between.", "The hybrid's gaps of these glasses can miss those of real films by about 2 eV either way. Silica's is 9.9 eV against a measured 8.9 (Afanas'ev and Stesmans, 2000), and MgO's barriers on GaN are 2.3 eV for holes and 0.1 for electrons, against a measured 1.2 and 2.8 (Supardan and colleagues, 2019)."], "quench_ps": 13.8, "partly_crystallised": false, "density_g_cm3": 7.964, "optical_permittivity_zz": 3.707, "gap_ev": {"r2scan": 3.869, "hse06": 4.856, "dielectric_dependent_pbe0": 5.764, "dielectric_dependent_pbe0_with_vibrations": 5.381}, "cations": {"Tm": {"anions_around": 5.781, "median_bond_angstrom": 2.206}, "Y": {"anions_around": 6.125, "median_bond_angstrom": 2.313}}, "largest_force_left_ev_angstrom": 0.015, "structure_from_learned_potential": {"lattice_angstrom": [[11.333, 0.0, 0.0], [0.0, 11.333, 0.0], [0.0, 0.0, 11.333]], "sites_fractional": [["O", 0.4087, 0.8278, 0.397], ["Tm", 0.2088, 0.7266, 0.1187], ["O", 0.7019, 0.3956, 0.9263], ["O", 0.9542, 0.1938, 0.7368], ["Tm", 0.3048, 0.7177, 0.8337], ["Tm", 0.5428, 0.2452, 0.6309], ["O", 0.8516, 0.8911, 0.0779], ["Tm", 0.545, 0.7627, 0.9918], ["O", 0.9304, 0.9394, 0.8431], ["O", 0.1895, 0.3451, 0.7505], ["Tm", 0.2984, 0.0323, 0.6474], ["O", 0.9338, 0.5911, 0.991], ["Y", 0.1795, 0.5175, 0.3692], ["O", 0.1949, 0.8665, 0.6155], ["O", 0.4163, 0.6427, 0.6907], ["Tm", 0.8025, 0.271, 0.8345], ["Tm", 0.3344, 0.7604, 0.5499], ["Tm", 0.6442, 0.4433, 0.1015], ["O", 0.2997, 0.6256, 0.253], ["Tm", 0.9844, 0.5007, 0.1402], ["O", 0.6594, 0.8608, 0.6372], ["O", 0.1117, 0.0584, 0.0609], ["Y", 0.0977, 0.4579, 0.8816], ["Tm", 0.2858, 0.9723, 0.9794], ["O", 0.3975, 0.6205, 0.9618], ["O", 0.6253, 0.2955, 0.2307], ["O", 0.8878, 0.1737, 0.9805], ["O", 0.416, 0.8685, 0.8798], ["O", 0.9119, 0.4342, 0.7906], ["Y", 0.3377, 0.4717, 0.1112], ["Y", 0.558, 0.9572, 0.4701], ["O", 0.4381, 0.8964, 0.6305], ["Tm", 0.0678, 0.954, 0.5026], ["O", 0.9856, 0.4874, 0.5476], ["O", 0.4405, 0.3734, 0.7468], ["O", 0.3188, 0.151, 0.2429], ["O", 0.9115, 0.2618, 0.4961], ["O", 0.2581, 0.3722, 0.2598], ["O", 0.8163, 0.4197, 0.1789], ["Tm", 0.5748, 0.4318, 0.376], ["Tm", 0.0508, 0.6446, 0.6295], ["Tm", 0.8472, 0.6897, 0.4074], ["Tm", 0.1684, 0.2284, 0.1497], ["O", 0.5266, 0.6087, 0.4525], ["O", 0.7855, 0.6629, 0.5768], ["O", 0.9047, 0.9885, 0.5787], ["Tm", 0.7969, 0.5679, 0.8707], ["O", 0.5149, 0.5174, 0.2186], ["Tm", 0.7745, 0.0039, 0.9434], ["Tm", 0.306, 0.2359, 0.4162], ["O", 0.6363, 0.1146, 0.5345], ["O", 0.2168, 0.6158, 0.5277], ["O", 0.9789, 0.7751, 0.5115], ["O", 0.1732, 0.8034, 0.9409], ["O", 0.7264, 0.8265, 0.373], ["O", 0.136, 0.9627, 0.3293], ["O", 0.3249, 0.873, 0.1387], ["Tm", 0.5985, 0.6797, 0.6127], ["Tm", 0.8066, 0.4696, 0.6151], ["O", 0.6792, 0.0885, 0.0862], ["O", 0.8622, 0.0622, 0.255], ["O", 0.4561, 0.3336, 0.4852], ["Tm", 0.4798, 0.6937, 0.2866], ["O", 0.1601, 0.1286, 0.5489], ["O", 0.2051, 0.3733, 0.5007], ["Y", 0.3409, 0.2436, 0.8689], ["O", 0.3979, 0.1175, 0.0023], ["Tm", 0.816, 0.2112, 0.1561], ["Y", 0.3028, 0.4689, 0.6439], ["O", 0.1581, 0.5462, 0.0596], ["Y", 0.9754, 0.7826, 0.9593], ["O", 0.3802, 0.0701, 0.4731], ["O", 0.9905, 0.5586, 0.3153], ["O", 0.4717, 0.3736, 0.0081], ["Tm", 0.5562, 0.9642, 0.7669], ["O", 0.5385, 0.0114, 0.2796], ["O", 0.5857, 0.7881, 0.1646], ["Tm", 0.0672, 0.2843, 0.6087], ["O", 0.9244, 0.6991, 0.7755], ["Tm", 0.8442, 0.839, 0.6685], ["O", 0.0414, 0.7775, 0.1541], ["O", 0.2169, 0.0771, 0.8243], ["O", 0.6611, 0.5501, 0.7318], ["O", 0.4424, 0.1252, 0.7349], ["O", 0.7088, 0.0998, 0.7874], ["Tm", 0.7074, 0.93, 0.2153], ["Tm", 0.3275, 0.9709, 0.3006], ["Tm", 0.5294, 0.4907, 0.8629], ["Tm", 0.9047, 0.3898, 0.3659], ["O", 0.663, 0.8635, 0.8899], ["Tm", 0.0066, 0.9605, 0.189], ["O", 0.6431, 0.6044, 0.9808], ["O", 0.0081, 0.308, 0.2127], ["O", 0.1786, 0.5872, 0.7671], ["O", 0.7168, 0.3109, 0.6634], ["Y", 0.5097, 0.1564, 0.1542], ["Tm", 0.0346, 0.0908, 0.8721], ["O", 0.7512, 0.4755, 0.4292], ["Tm", 0.8086, 0.1416, 0.5981], ["O", 0.2073, 0.3253, 0.9968]]}, "structure_after_r2scan": {"lattice_angstrom": [[11.059, -0.015, 0.045], [-0.015, 11.457, 0.104], [0.045, 0.104, 11.648]], "sites_fractional": [["O", 0.4153, 0.8216, 0.4007], ["Tm", 0.2436, 0.7306, 0.1065], ["O", 0.6565, 0.3552, 0.9444], ["O", 0.9504, 0.21, 0.7415], ["Tm", 0.311, 0.7274, 0.8317], ["Tm", 0.5312, 0.2453, 0.6226], ["O", 0.856, 0.8794, 0.077], ["Tm", 0.5572, 0.7568, 0.9828], ["O", 0.941, 0.9619, 0.8575], ["O", 0.1845, 0.3556, 0.7544], ["Tm", 0.2834, 0.0364, 0.6483], ["O", 0.9414, 0.6094, 0.9702], ["Y", 0.1976, 0.523, 0.3741], ["O", 0.1793, 0.8687, 0.6141], ["O", 0.4184, 0.6526, 0.6873], ["Tm", 0.7889, 0.2739, 0.8419], ["Tm", 0.329, 0.7678, 0.5529], ["Tm", 0.6751, 0.4503, 0.0994], ["O", 0.3157, 0.6301, 0.2512], ["Tm", 0.994, 0.5792, 0.1405], ["O", 0.6509, 0.8509, 0.6302], ["O", 0.1106, 0.0511, 0.0659], ["Y", 0.082, 0.4617, 0.8855], ["Tm", 0.2911, 0.9834, 0.9787], ["O", 0.3868, 0.6491, 0.9813], ["O", 0.6554, 0.289, 0.2176], ["O", 0.8684, 0.1711, 0.9849], ["O", 0.4309, 0.8769, 0.8848], ["O", 0.8863, 0.4396, 0.8141], ["Y", 0.3449, 0.4795, 0.1213], ["Y", 0.5531, 0.9596, 0.4772], ["O", 0.4241, 0.9049, 0.6358], ["Tm", 0.0555, 0.9481, 0.4933], ["O", 0.0075, 0.4867, 0.604], ["O", 0.436, 0.3753, 0.7316], ["O", 0.3193, 0.1489, 0.2448], ["O", 0.9035, 0.291, 0.5073], ["O", 0.2475, 0.3719, 0.2544], ["O", 0.8441, 0.46, 0.1739], ["Tm", 0.5856, 0.424, 0.3697], ["Tm", 0.0414, 0.6662, 0.6262], ["Tm", 0.8453, 0.6717, 0.4114], ["Tm", 0.1596, 0.2249, 0.1473], ["O", 0.5286, 0.5843, 0.4535], ["O", 0.8077, 0.6432, 0.5829], ["O", 0.8971, 0.9898, 0.5816], ["Tm", 0.802, 0.6032, 0.8451], ["O", 0.5331, 0.5119, 0.213], ["Tm", 0.7752, 0.9994, 0.9518], ["Tm", 0.2984, 0.2305, 0.414], ["O", 0.636, 0.1077, 0.5484], ["O", 0.2144, 0.623, 0.5293], ["O", 0.9882, 0.7718, 0.4754], ["O", 0.1872, 0.8155, 0.9409], ["O", 0.6937, 0.7806, 0.3652], ["O", 0.1375, 0.9565, 0.3281], ["O", 0.3252, 0.8902, 0.1384], ["Tm", 0.6076, 0.6667, 0.6027], ["Tm", 0.8182, 0.4515, 0.6101], ["O", 0.6719, 0.0627, 0.0949], ["O", 0.859, 0.0266, 0.2611], ["O", 0.4676, 0.3112, 0.4594], ["Tm", 0.5072, 0.6924, 0.2982], ["O", 0.155, 0.1373, 0.5426], ["O", 0.2185, 0.3799, 0.5034], ["Y", 0.3288, 0.2508, 0.8629], ["O", 0.394, 0.1354, 0.0086], ["Tm", 0.8183, 0.1814, 0.164], ["Y", 0.2894, 0.4852, 0.6529], ["O", 0.1607, 0.5377, 0.0624], ["Y", 0.9917, 0.7994, 0.9466], ["O", 0.3746, 0.0648, 0.4727], ["O", 0.0067, 0.5452, 0.3308], ["O", 0.4059, 0.3888, 0.9763], ["Tm", 0.5517, 0.9635, 0.7598], ["O", 0.5422, 0.0072, 0.2876], ["O", 0.5854, 0.7816, 0.1516], ["Tm", 0.0711, 0.2959, 0.612], ["O", 0.9272, 0.7353, 0.7701], ["Tm", 0.8242, 0.8845, 0.7126], ["O", 0.0556, 0.7582, 0.146], ["O", 0.2157, 0.0793, 0.8255], ["O", 0.6616, 0.5416, 0.7276], ["O", 0.4373, 0.1263, 0.7339], ["O", 0.7245, 0.072, 0.7795], ["Tm", 0.7029, 0.913, 0.2191], ["Tm", 0.3302, 0.9683, 0.3034], ["Tm", 0.5339, 0.4709, 0.8581], ["Tm", 0.9108, 0.3835, 0.34], ["O", 0.6883, 0.847, 0.8692], ["Tm", 0.0142, 0.9422, 0.1892], ["O", 0.6491, 0.5922, 0.966], ["O", 0.9887, 0.2528, 0.2281], ["O", 0.1746, 0.6021, 0.7747], ["O", 0.7066, 0.3038, 0.6738], ["Y", 0.5104, 0.1517, 0.1587], ["Tm", 0.0405, 0.1265, 0.8891], ["O", 0.7634, 0.4756, 0.4231], ["Tm", 0.8119, 0.1504, 0.605], ["O", 0.1378, 0.2855, 0.9733]]}, "run_times": ["r²SCAN and HSE06 on the channel's crystal in our DFT code (4 atoms): 11 s on 16 vCPUs (Intel Xeon).", "melt, quench and vibrations of the glass with PET-MAD, 6 runs (100 atoms): 1,908 to 2,593 s each on 4 vCPUs (AMD EPYC).", "r²SCAN relaxation of the glass in our DFT code, 6 runs (100 atoms): 196 to 420 s each on 16 vCPUs (AMD EPYC).", "levels of the glass in our DFT code, once with HSE06 and twice with dielectric-dependent PBE0, 6 runs (100 atoms): 284 to 430 s each on 16 vCPUs (AMD EPYC, Intel Xeon).", "melt and quench of the insulator on the channel with PET-MAD, 10 runs (277 atoms): 688 to 2,051 s each on 16 vCPUs (AMD EPYC, Intel Xeon).", "r²SCAN relaxation of the stack in our DFT code, 10 runs (367 atoms): 406 to 1,724 s each on 16 vCPUs (AMD EPYC, Intel Xeon)."]}